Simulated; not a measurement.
{"formula": "NaGdRhH6", "space_group": "F-43m", "property": "Bader charges", "method": {"name": "r²SCAN, with Bader's analysis of the density", "program": "our DFT code", "known_error": "In our tests on over 100 crystals, our DFT code's and VASP's mean charges of an element differed by 0.01 e in the median, and by about 0.3 e at most, in perchlorates, where our DFT code's match a calculation with all the electrons."}, "notes": ["A Bader charge is not an oxidation state: in a salt it's usually smaller, and in an alloy it also counts how the atoms share the space.", "Our own script averages the atoms' charges, and gives any maximum of the density on a bond between two like atoms of a non-metal or metalloid to those atoms.", "Electrons between the atoms, as in an electride, count as an atom's unless the density has a maximum there.", "The remaining notes are on the crystal's structure and ground state.", "r²SCAN can choose the wrong magnetic order in a metal."], "caution": "The crystal's structure or ground state is in some doubt; see the notes after the results.", "values": {"mean_charges_e": {"Na": 0.84, "Gd": 1.85, "Rh": -0.14, "H": -0.43}, "mean_basin_volumes_Å3": {"Na": 8.2, "Gd": 17.0, "Rh": 16.8, "H": 7.7}}, "structure": {"cell": {"a": 7.068}, "sites": [["Na", "4a", 0, 0, 0], ["Gd", "4b", 0.5, 0.5, 0.5], ["Rh", "4c", 0.25, 0.25, 0.25], ["H", "24g", 0.01, 0.25, 0.25]], "relaxed_in": "r²SCAN", "starting_structure": "a calculated one, made by putting other elements into a structure from the Materials Project or the Crystallography Open Database and relaxing it with the learned potential PET-OMat"}, "ground_state": {"method": "r²SCAN", "program": "our DFT code", "energy_above_hull_meV_per_atom": 2, "magnetic_order": "antiferromagnetic", "kind_of_order_is_decided_in_this_method": false}, "notes_on_the_results": {"notes": ["The remaining notes are on the crystal's structure and ground state.", "The magnetic order is undecided, since the lowest states are too close to rank with confidence."]}, "run_times": {"this_property": ["Our DFT code, r²SCAN single point with Bader charges (18 atoms, 512 k-points, spin-polarised): 26 s on 16 vCPUs (Intel Xeon)."]}}